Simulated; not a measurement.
{"material": "amorphous SiO₂/largely crystalline HfO₂ with an oxide layer of 50% Ca and 50% V", "family": "dipole layers between amorphous silica and largely crystalline hafnia", "design": {"dopant": "V", "codopant": "Ca", "share": 50}, "added_cations_1e14_per_cm2": {"Ca": 3.63, "V": 3.63}, "method": "Learned potentials made this structure. NEP89 quenched the two films, and PET-MAD relaxed them, and then, with every mass set to 25 u, melted the middle of the stack at 5000 K, held it at 3200 K for 4.5 ps, cooled it to 1400 K in 9 ps and then to 100 K, and relaxed it. r²SCAN at 500 eV (PAW, Γ point, dipole correction) then relaxed it for up to 12 steps, towards 0.12 eV/Å. Atoms tagged 0 stayed where the potentials put them, and those tagged 2 moved as one body. The undoped stacks' and crystalline oxides' values were calculated beforehand in the DFT code, with the same PAW files. A threshold shift is the vacuum step of a blank, which is the same stack with a layer of HfO₂, less this stack's.", "check_against_measurements": "This method missed its check: for six elements, differences between mean shifts were 0.32 V off, where 0.25 was allowed and predicting no change gives 0.44. That supports a large change's direction, and not its size. The other quantities are unchecked. No measured shift was compared for Ca. No measured shift was compared for V.", "limits": "There is no silicon channel, gate metal or fixed charge, and the layer was put at the interface by hand. The potentials have no explicit long-range electrostatics. PET-MAD's energies favour large dipoles more than r²SCAN's do, so it probably exaggerates differences between layers. The slab's free faces can set its gap. The melt's height is fixed by an assumed volume for each oxide, which the added thickness mostly repeats.", "note": "This is one small glass. Its step scatters from glass to glass by 0.6 to 1.2 V, depending on the layer, so only the mean of many is a prediction. A state's shares are as the DFT code divides it among the atoms, and another division would give other shares.", "zero_of_the_shifts": "The blank only adds HfO₂ to HfO₂, which should shift nothing, yet its vacuum step lies 0.26 ± 0.05 V from that of the stack with no layer, for an unknown cause. So the zero of these shifts is unsure by about that much, and those from the blank were mostly more negative than the measured ones.", "threshold_shift_of_all_cells_V": {"mean": -0.454, "standard_error": 0.074, "cells": 126, "mean_from_the_stack_with_no_layer": -0.197}, "r2SCAN": {"vacuum_step_hafnia_less_silica_eV": 0.001, "slab_gap_eV": 1.292, "highest_filled_state_shares": {"O": 0.95, "Si": 0.0, "Hf": 0.05, "Ca": 0.0, "V": 0.0}, "lowest_empty_state_shares": {"O": 0.25, "Si": 0.01, "Hf": 0.0, "Ca": 0.0, "V": 0.73}, "threshold_shift_V": -0.748, "largest_force_left_eV_per_angstrom": 0.115, "dopants": {"Ca": {"effective_coordination_number": 4.99, "oxygen_bond_angstrom": 2.341, "share_of_its_oxygens_on_Si": 0.11, "share_of_its_oxygens_on_Hf": 0.67}, "V": {"effective_coordination_number": 3.75, "oxygen_bond_angstrom": 1.698, "share_of_its_oxygens_on_Si": 0.21, "share_of_its_oxygens_on_Hf": 0.29}}, "Si_O_Si_bridges": 46, "oxygens_on_one_Si": 4, "O_O_bonds": 0}, "structure_from_the_learned_potentials": {"cell_angstrom": [10.5, 10.5, 29.0], "elements": "O Si Si O Si Si O O O O O O O O Si Si O Si O O Si O Si O O O O O O O O O Si Si Si Si O Si O O O O O O O O O Si Si Si O O Si O Si Si Si O O Si O Si O O O O O O O O Si O O O O Hf O Hf Hf O O Hf O O Hf O O O O O O O O O Hf O O O O Hf Hf O Hf Hf Hf O O Hf O Hf O O Hf Hf Hf O Hf O Hf Hf O Hf O O O O O O O O O O O O Hf O O Hf O O Hf Hf O O Ca O O Ca O O O V O V Ca O O O O O Ca O O V O V", "tags": "0011110101001001111010101000011110000011100111111000010001011110000010012121122121112112222211121212122112222122222112121111111221211112222112121111111111111111111111", "positions_angstrom": [[3.792, 8.636, 7.544], [7.759, 6.128, 5.811], [9.674, 1.014, 9.23], [5.554, 9.611, 12.077], [10.397, 8.724, 8.701], [0.436, 9.878, 11.069], [2.529, 9.743, 5.614], [3.974, 5.386, 9.722], [0.84, 8.974, 7.418], [9.601, 7.343, 8.862], [9.82, 1.981, 7.946], [0.315, 0.647, 5.926], [0.842, 8.717, 10.032], [5.934, 2.507, 5.52], [5.158, 8.145, 8.285], [5.982, 0.616, 11.608], [7.957, 3.559, 11.738], [3.175, 1.203, 9.059], [3.152, 0.231, 10.463], [5.305, 6.587, 7.902], [2.742, 0.429, 12.13], [7.894, 6.068, 7.422], [4.731, 5.479, 11.144], [7.062, 10.428, 5.474], [6.482, 3.07, 9.528], [6.581, 5.103, 5.362], [7.075, 1.338, 7.672], [5.059, 8.904, 5.237], [7.426, 7.683, 5.402], [4.959, 8.468, 9.816], [4.729, 6.946, 11.87], [6.312, 0.49, 10.035], [7.358, 4.165, 10.339], [0.003, 4.905, 5.949], [1.467, 10.311, 6.699], [2.9, 5.617, 5.744], [6.392, 8.9, 7.542], [5.436, 4.038, 5.828], [4.932, 1.846, 11.746], [7.148, 7.823, 11.03], [8.698, 1.659, 10.337], [0.161, 3.307, 5.796], [8.515, 2.015, 5.623], [6.304, 5.256, 10.865], [8.315, 10.479, 15.333], [1.386, 10.065, 12.326], [3.144, 2.68, 9.84], [8.512, 1.998, 11.938], [6.099, 1.612, 8.89], [7.073, 1.446, 6.054], [10.377, 5.223, 7.548], [4.625, 1.343, 8.252], [3.629, 8.592, 5.908], [8.608, 4.898, 9.592], [6.535, 8.962, 5.903], [9.963, 1.967, 6.326], [4.356, 5.309, 8.167], [2.465, 2.046, 12.286], [9.2, 5.596, 5.228], [3.618, 2.789, 11.42], [0.474, 0.767, 10.197], [5.565, 8.216, 11.268], [9.335, 9.981, 8.747], [1.372, 5.433, 5.276], [4.016, 4.548, 5.156], [2.956, 5.472, 7.369], [5.168, 4.098, 7.443], [2.117, 0.875, 7.773], [9.677, 2.142, 12.998], [3.246, 7.139, 5.336], [9.157, 5.873, 8.401], [7.299, 1.032, 12.453], [4.321, 7.465, 23.844], [6.364, 3.957, 18.127], [0.823, 10.279, 23.799], [6.059, 0.123, 19.711], [4.404, 9.111, 20.059], [0.823, 3.659, 22.309], [4.323, 8.911, 22.322], [0.757, 1.191, 19.968], [6.075, 5.074, 21.827], [9.991, 4.818, 16.396], [7.909, 6.419, 19.873], [9.617, 9.011, 18.271], [4.322, 3.658, 22.311], [5.83, 6.824, 18.472], [4.22, 9.18, 16.167], [6.075, 10.324, 21.837], [0.822, 5.025, 23.784], [7.82, 10.279, 23.798], [7.825, 5.026, 23.784], [2.573, 5.073, 21.828], [7.824, 8.0, 16.325], [0.481, 3.086, 16.32], [2.554, 0.183, 19.683], [7.82, 2.221, 23.84], [10.21, 8.576, 14.745], [7.82, 7.466, 23.842], [6.34, 1.369, 17.986], [6.072, 6.321, 23.414], [7.798, 7.888, 18.498], [4.32, 2.219, 23.842], [0.823, 8.913, 22.324], [0.844, 2.587, 18.358], [7.849, 2.572, 18.603], [2.573, 2.544, 22.026], [9.573, 7.798, 22.032], [7.822, 8.912, 22.322], [9.571, 10.325, 21.842], [2.483, 5.161, 19.689], [6.072, 7.798, 22.031], [2.572, 10.325, 21.839], [9.572, 6.32, 23.414], [9.571, 1.078, 23.423], [2.572, 6.321, 23.414], [0.802, 9.165, 20.208], [9.594, 5.289, 19.716], [0.822, 2.221, 23.838], [9.595, 0.021, 19.698], [6.072, 1.074, 23.42], [2.304, 4.053, 18.103], [0.883, 7.908, 18.523], [8.613, 4.323, 15.245], [4.357, 1.178, 19.816], [1.752, 0.132, 15.468], [7.846, 3.899, 20.218], [9.502, 1.368, 18.072], [9.571, 2.546, 22.028], [4.326, 10.277, 23.796], [3.046, 6.797, 18.728], [4.323, 5.025, 23.784], [2.398, 1.413, 18.075], [9.645, 6.446, 17.874], [0.758, 3.88, 20.156], [4.293, 8.258, 18.181], [9.573, 5.073, 21.826], [6.07, 2.546, 22.027], [7.821, 3.66, 22.309], [2.573, 7.799, 22.032], [4.34, 4.31, 20.09], [6.168, 5.184, 19.627], [2.572, 1.076, 23.421], [7.812, 9.131, 20.146], [0.822, 7.465, 23.843], [4.291, 2.666, 17.972], [3.996, 4.275, 11.952], [9.46, 3.921, 18.222], [9.484, 4.548, 13.266], [0.775, 6.436, 19.898], [9.359, 6.695, 12.187], [1.481, 7.401, 16.584], [3.368, 10.449, 15.227], [3.611, 10.45, 13.408], [1.076, 7.338, 14.952], [10.307, 1.343, 15.127], [9.453, 9.483, 11.663], [2.458, 9.255, 18.26], [0.388, 5.737, 14.712], [4.241, 1.291, 15.748], [2.314, 7.635, 13.997], [6.155, 0.061, 16.253], [6.204, 9.288, 18.118], [7.835, 1.186, 20.074], [8.499, 8.061, 12.096], [7.701, 8.344, 13.607], [8.559, 8.842, 15.101]]}, "structure_after_r2SCAN": {"cell_angstrom": [10.5, 10.5, 29.0], "elements": "O Si Si O Si Si O O O O O O O O Si Si O Si O O Si O Si O O O O O O O O O Si Si Si Si O Si O O O O O O O O O Si Si Si O O Si O Si Si Si O O Si O Si O O O O O O O O Si O O O O Hf O Hf Hf O O Hf O O Hf O O O O O O O O O Hf O O O O Hf Hf O Hf Hf Hf O O Hf O Hf O O Hf Hf Hf O Hf O Hf Hf O Hf O O O O O O O O O O O O Hf O O Hf O O Hf Hf O O Ca O O Ca O O O V O V Ca O O O O O Ca O O V O V", "tags": "0011110101001001111010101000011110000011100111111000010001011110000010012121122121112112222211121212122112222122222112121111111221211112222112121111111111111111111111", "positions_angstrom": [[3.792, 8.636, 7.544], [7.759, 6.128, 5.811], [9.679, 1.019, 9.235], [5.654, 9.598, 12.055], [10.402, 8.728, 8.705], [0.447, 9.894, 11.054], [2.529, 9.743, 5.614], [3.991, 5.381, 9.722], [0.84, 8.974, 7.418], [9.604, 7.347, 8.851], [9.82, 1.981, 7.946], [0.315, 0.647, 5.926], [0.857, 8.727, 10.023], [5.934, 2.507, 5.52], [5.158, 8.145, 8.285], [6.024, 0.618, 11.597], [8.004, 3.574, 11.741], [3.177, 1.21, 9.052], [3.162, 0.231, 10.429], [5.305, 6.587, 7.902], [2.757, 0.427, 12.086], [7.894, 6.068, 7.422], [4.752, 5.479, 11.147], [7.062, 10.428, 5.474], [6.507, 3.068, 9.521], [6.581, 5.103, 5.362], [7.075, 1.338, 7.672], [5.059, 8.904, 5.237], [7.426, 7.683, 5.402], [4.963, 8.47, 9.813], [4.776, 6.945, 11.86], [6.343, 0.484, 10.019], [7.383, 4.155, 10.346], [0.003, 4.905, 5.949], [1.467, 10.311, 6.699], [2.9, 5.617, 5.744], [6.392, 8.9, 7.542], [5.436, 4.038, 5.828], [4.979, 1.862, 11.693], [7.18, 7.791, 10.952], [8.727, 1.67, 10.351], [0.161, 3.307, 5.796], [8.515, 2.015, 5.623], [6.315, 5.233, 10.856], [8.454, 10.514, 15.161], [1.395, 10.09, 12.306], [3.155, 2.688, 9.826], [8.552, 2.015, 11.958], [6.102, 1.613, 8.894], [7.073, 1.446, 6.054], [10.377, 5.223, 7.548], [4.625, 1.343, 8.252], [3.629, 8.592, 5.908], [8.622, 4.89, 9.581], [6.535, 8.962, 5.903], [9.963, 1.967, 6.326], [4.356, 5.309, 8.167], [2.495, 2.044, 12.253], [9.2, 5.596, 5.228], [3.653, 2.791, 11.405], [0.5, 0.775, 10.166], [5.613, 8.206, 11.249], [9.342, 9.987, 8.743], [1.372, 5.433, 5.276], [4.016, 4.548, 5.156], [2.956, 5.472, 7.369], [5.168, 4.098, 7.443], [2.117, 0.875, 7.773], [9.73, 2.156, 12.999], [3.246, 7.139, 5.336], [9.157, 5.873, 8.401], [7.321, 1.064, 12.452], [4.526, 7.675, 23.677], [6.583, 4.17, 17.959], [1.028, 10.489, 23.632], [6.262, 0.33, 19.548], [4.606, 9.318, 19.899], [1.028, 3.869, 22.142], [4.528, 9.121, 22.155], [0.938, 1.397, 19.776], [6.28, 5.284, 21.66], [10.209, 5.022, 16.266], [8.122, 6.617, 19.716], [9.815, 9.192, 18.1], [4.527, 3.868, 22.144], [6.026, 7.019, 18.352], [4.417, 9.3, 16.018], [6.279, 10.534, 21.67], [1.027, 5.235, 23.617], [8.025, 10.489, 23.631], [8.03, 5.236, 23.617], [2.778, 5.283, 21.661], [8.017, 8.056, 16.205], [0.65, 3.264, 16.142], [2.751, 0.38, 19.518], [8.025, 2.431, 23.673], [10.363, 8.625, 14.587], [8.025, 7.676, 23.676], [6.534, 1.572, 17.798], [6.276, 6.531, 23.247], [7.983, 8.081, 18.374], [4.525, 2.429, 23.675], [1.028, 9.123, 22.157], [1.053, 2.796, 18.194], [8.052, 2.77, 18.418], [2.778, 2.754, 21.86], [9.778, 8.008, 21.865], [8.027, 9.122, 22.156], [9.776, 10.535, 21.675], [2.679, 5.357, 19.533], [6.276, 8.008, 21.864], [2.776, 10.535, 21.673], [9.776, 6.53, 23.247], [9.776, 1.288, 23.256], [2.777, 6.531, 23.247], [1.006, 9.375, 20.025], [9.803, 5.478, 19.566], [1.027, 2.431, 23.672], [9.795, 0.215, 19.518], [6.276, 1.284, 23.254], [2.467, 4.29, 17.912], [1.092, 8.089, 18.377], [8.776, 4.603, 15.15], [4.561, 1.377, 19.64], [1.897, 0.213, 15.395], [8.054, 4.095, 20.042], [9.7, 1.533, 17.825], [9.776, 2.756, 21.861], [4.531, 10.487, 23.629], [3.238, 6.993, 18.582], [4.528, 5.235, 23.617], [2.609, 1.63, 17.916], [9.89, 6.623, 17.724], [0.968, 4.078, 19.986], [4.497, 8.436, 18.056], [9.778, 5.283, 21.66], [6.275, 2.756, 21.861], [8.026, 3.87, 22.142], [2.778, 8.009, 21.865], [4.538, 4.5, 19.901], [6.379, 5.37, 19.477], [2.777, 1.286, 23.255], [8.014, 9.344, 19.98], [1.027, 7.675, 23.676], [4.499, 2.89, 17.834], [4.004, 4.279, 11.947], [9.668, 4.101, 18.067], [9.665, 4.582, 13.19], [0.98, 6.64, 19.758], [9.446, 6.688, 12.045], [1.692, 7.538, 16.414], [3.511, 10.532, 15.119], [3.698, 10.455, 13.293], [1.289, 7.44, 14.787], [10.428, 1.395, 15.224], [9.452, 9.507, 11.604], [2.665, 9.449, 18.089], [0.633, 5.835, 14.529], [4.393, 1.392, 15.541], [2.517, 7.768, 13.827], [6.33, 0.241, 16.096], [6.405, 9.481, 17.954], [8.049, 1.394, 19.881], [8.551, 8.034, 11.999], [7.794, 8.293, 13.519], [8.713, 8.876, 14.956]]}, "run_times": ["melt and quench of 2 cells with the learned potential PET-MAD, 64 runs (166 atoms): 2,355 to 5,177 s each on 4 vCPUs (AMD EPYC, Intel Xeon).", "r²SCAN relaxation, 128 runs (166 atoms): 123 to 894 s each on 16 vCPUs (AMD EPYC, Intel Xeon).", "HSE06 single point, 4 runs (166 atoms): 862 to 1,132 s each on 16 vCPUs (Intel Xeon)."]}